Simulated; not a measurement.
{"formula": "V5O9", "space_group": "P-1", "property": "vacancy", "of": {"defect": "V vacancy", "charge": 0}, "method": {"name": "r²SCAN+U (U = 1 eV on V) supercell, relaxed in a fixed cell", "program": "dft"}, "notes": ["An element's sites are numbered in the order in which the structure lists them.", "The remaining notes are on the crystal's structure and ground state.", "r²SCAN+U can choose the wrong magnetic order, or give one to a crystal that really has none."], "caution": "The crystal's structure or ground state is in some doubt; see the notes after the results.", "structure": {"cell": {"a": 5.5, "b": 6.962, "c": 8.405, "alpha": 70.55, "beta": 74.75, "gamma": 71.83}, "sites": [["V", "1a", 0, 0, 0], ["V", "1c", 0, 0.5, 0], ["V", "2i", 0.2659, 0.1832, 0.5754], ["V", "2i", 0.2781, 0.6776, 0.5833], ["V", "2i", 0.3599, 0.6634, 0.1962], ["V", "2i", 0.3594, 0.1449, 0.2125], ["O", "2i", 0.0281, 0.688, 0.756], ["O", "2i", 0.0636, 0.7022, 0.4194], ["O", "2i", 0.0907, 0.696, 0.0789], ["O", "2i", 0.2526, 0.9631, 0.136], ["O", "2i", 0.2873, 0.9961, 0.7942], ["O", "2i", 0.3113, 0.9643, 0.4647], ["O", "2i", 0.3718, 0.3498, 0.9772], ["O", "2i", 0.4087, 0.3488, 0.3269], ["O", "2i", 0.419, 0.3679, 0.633]], "relaxed_in": "r²SCAN+U (U = 1 eV on V)", "starting_structure": "a measured one from the Crystallography Open Database"}, "values": {"formation_energy_with_its_atom_put_in_its_element_eV": null, "element_as": null, "change_of_net_moment_muB": null}, "ground_state": {"method": "r²SCAN+U", "program": "dft", "energy_above_hull_meV_per_atom": 1, "magnetic_order": "ferromagnetic"}, "notes_on_the_results": {"notes": ["Its energy isn't settled. The crystal itself has a lower form, into which the defect lets it relax. With the atom put back, the supercell of 84 atoms relaxes to 2 meV per atom under the crystal, or 0.20 eV in all. There O has moved furthest, by 0.11 Å, and to within 0.1 Å the space group is P-1. In a metal, so small a gain may come from the sampling of k-points. In a supercell of 84 atoms that repeats every 9.0 Å, the calculation gave 4.03 eV for the vacancy on V3, against V's fitted energy. The vacancy is set against the supercell relaxed without it, which lies 0.20 eV under the undistorted crystal. The cell's net moment changed by −5.00 μB. A lone vacancy's energy in this crystal may be very different, so nothing here counts as a value. A learned potential (PET-OMat) gave DFT its first guess.", "The remaining notes are on the crystal's structure and ground state.", "The crystal comes out as a metal with its U, which suits insulators: a U favours moments, and an order of charges or orbitals that would open a gap can be missed."]}, "run_times": {"this_property": ["The learned potential PET-OMat, relaxations of a supercell with a vacancy (83 atoms, 6 defect positions): 2.9 min on 16 vCPUs (AMD EPYC).", "r²SCAN+U relaxation in a fixed cell, 4 runs (83 atoms, 18 k-points, spin-polarised): from 8.2 min (12 steps) to 28 min (25 steps) on 16 vCPUs, summing to 53 min.", "r²SCAN+U relaxation in a fixed cell, 3 runs (18 k-points, spin-polarised): from 13 s (83 atoms, 8 steps) to 23 s (84 atoms, 10 steps) on one H100 GPU, summing to 58 s.", "r²SCAN+U single point, 4 runs (spin-polarised): from 2.5 min (83 atoms, 18 k-points) to 6.3 min (28 atoms, 630 k-points) on 16 vCPUs, summing to 17 min.", "r²SCAN+U single point (28 atoms, 54 k-points, spin-polarised): 1.8 min on 4 vCPUs (Intel Xeon 6975P-C).", "r²SCAN+U single point, 3 runs (spin-polarised): from 15 s (83 atoms, 18 k-points) to 45 s (84 atoms, 210 k-points) on one H100 GPU, summing to 1.8 min.", "Together these used 20 vCPU-hours and 2.7 min of an H100.", "Its runs, timed or not, include those on the perfect crystal, but not any shared ones behind its element's energy."]}}